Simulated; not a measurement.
{"formula": "CaPd3F9", "space_group": "Cc", "property": "Bader charges", "method": {"name": "r²SCAN, with Bader's analysis of the density", "program": "our DFT code", "known_error": "In our tests on over 100 crystals, our DFT code's and VASP's mean charges of an element differed by 0.01 e in the median, and by about 0.3 e at most, in perchlorates, where our DFT code's match a calculation with all the electrons."}, "notes": ["Sites are numbered by element in the order of the structure's list, and are given only where an element's atoms differ by 0.05 e or more.", "A Bader charge is not an oxidation state: in a salt it's usually smaller, and in an alloy it also counts how the atoms share the space.", "Our own script averages the atoms' charges, and gives any maximum of the density on a bond between two like atoms of a non-metal or metalloid to those atoms.", "The remaining notes are on the crystal's structure and ground state.", "r²SCAN can choose the wrong magnetic order, or give one to a crystal that really has none."], "caution": "The crystal's structure or ground state is in some doubt; see the notes after the results.", "values": {"mean_charges_e": {"Ca": 1.7, "Pd": 1.38, "F": -0.65}, "charges_of_unlike_sites_e": {"Pd1": 1.39, "Pd2": 1.17, "Pd3": 1.57, "F1": -0.61, "F2": -0.72, "F3": -0.66, "F4": -0.65, "F5": -0.62, "F6": -0.63, "F7": -0.63, "F8": -0.65, "F9": -0.67}, "mean_basin_volumes_Å3": {"Ca": 11.8, "Pd": 15.9, "F": 13.9}}, "structure": {"cell": {"a": 16.417, "b": 4.981, "c": 11.683, "beta": 128.84}, "sites": [["Ca", "4a", 0, 0.1899, 0], ["Pd", "4a", 0.1072, 0.2924, 0.4019], ["Pd", "4a", 0.2497, 0.0762, 0.2641], ["Pd", "4a", 0.3819, 0.2529, 0.1188], ["F", "4a", 0.018, 0.4317, 0.7207], ["F", "4a", 0.08, 0.4317, 0.5409], ["F", "4a", 0.1229, 0.094, 0.2497], ["F", "4a", 0.158, 0.05, 0.0494], ["F", "4a", 0.2498, 0.4564, 0.0197], ["F", "4a", 0.3409, 0.1093, 0.4777], ["F", "4a", 0.3758, 0.0866, 0.2737], ["F", "4a", 0.3915, 0.3848, 0.9704], ["F", "4a", 0.4708, 0.4536, 0.7975]], "relaxed_in": "r²SCAN", "starting_structure": "a calculated one from the Alexandria database"}, "ground_state": {"method": "r²SCAN", "program": "our DFT code", "energy_above_hull_meV_per_atom": 98, "magnetic_order": "antiferromagnetic"}, "notes_on_the_results": {"notes": ["The remaining notes are on the crystal's structure and ground state.", "The crystal's relaxation moved far from the starting structure.", "Without a U, the gap in r²SCAN of a compound with moments on an open d shell can be several times too narrow."]}, "run_times": {"this_property": ["Our DFT code, r²SCAN single point with Bader charges (26 atoms, 120 k-points, spin-polarised): 3.2 min on 16 vCPUs (AMD EPYC)."]}}